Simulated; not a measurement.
{"molecule": "ZnMe(OtBu)", "what": "The cross section and rate for the ionisation of (tert-butoxo)(methyl)zinc by electrons, with its polarisability, in the gas", "formula": "C5H12OZn", "ligands": {"Me": "methyl", "OtBu": "tert-butoxo"}, "about": "Each species is calculated as one molecule in vacuum, in its lowest form found. Molecules are chosen to fill series, and some have never been made.", "series": ["The ions of MMe(OtBu), in the gas", "The ions of Zn(OtBu)X, in the gas", "The ions of ZnMeX, in the gas", "The ions of ZnMe₂₋ₙ(OtBu)ₙ, in the gas"], "method": {"structure": "The lowest form found of the neutral, a singlet, from starts that the learned potential OrbMol-v2 proposed. It was relaxed in ωB97X-D3(BJ), in PySCF.", "cross_section": "The binary-encounter-Bethe (BEB) model of Kim and Rudd (Phys. Rev. A 50, 3954), a formula with no fitted constant, on the binding and kinetic energies of Hartree–Fock orbitals from PySCF 2.15.1. Those are in def2-TZVP. The level with the largest share (97%) of the orbital that ωB97X-D3(BJ)'s ion lacks is moved to ωB97M-V's vertical ionisation energy, as is any that lies above that, and the others keep Hartree–Fock's energies, which are often too deep. The rates depend strongly on those levels, so they're rougher than the peak. It's the total over all the ions that a collision gives, but leaves out excitation followed by autoionisation. Orbitals of like energies are listed together. Atoms beyond Ne have that basis uncontracted, and SBKJC core potentials, after Huo and Kim (Chem. Phys. Lett. 319, 576). Ionisation from those cores is left out.", "on_G₀W₀'s_levels": "The same sum, on ωB97X-D3(BJ)'s orbitals in that basis, with their binding energies from PySCF's G₀W₀ (density-fitted, by analytic continuation), and with no level moved. Each estimates a band of the photoelectron spectrum, without spin–orbit coupling, though beyond about 20 eV a real band often breaks up into satellites. Levels that DFT puts deeper than 40 eV only keep DFT's energies, and are marked so. A level's make-up is Löwdin's, in the free atoms' orbitals.", "dipole_and_polarisability": "ωB97M-V without its VV10 term, in PySCF, with all electrons in x2c-TZVPPall and diffuse functions. The polarisability is the electronic part alone, from the dipole in small static fields."}, "checks_against_measurements": ["On 13 measured peak cross sections of main-group molecules (etchants, CO2 and halides of Si, Ga, Ge and Sn), BEB on Hartree–Fock's levels is off by a mean of 1.54 Å² (20.6%), and it misses the limits that were set beforehand (20% in values, 50% in their differences, and 85% of those with the right sign). Its mean signed error is -9.8%, and its largest is 3.71 Å². Its differences between related molecules are 38% off, and 10 of the 11 that are clearly not zero have the right sign. On those 13, BEB on G₀W₀'s levels is off by 22.7%, and misses the limits too. On 7 more (alcohols, oxides of nitrogen and C2H2), which are too few to judge, the two are off by 12.5% and 20.6%, or 16.1% and 19.5% with a rough value for SiMe4.", "The rates, and the cross sections away from the peak, aren't checked.", "On 240 measured photoelectron bands up to 20 eV, of 50 small closed-shell molecules with no metal (matched in order), G₀W₀ is off by a mean of 0.24 eV (1.6%) and at most 1.0 eV, which passes the limit of 3% that was set beforehand. On 58 measured first bands of closed shells, many with heavy atoms, G₀W₀ is off by a mean of 0.15 eV (1.3%) and at most 0.5 eV, which passes the limit of 3% that was set beforehand. Radicals' aren't checked.", "On 16 measured polarisabilities (of hydrides, halides, three metallocenes and OsO4), ωB97M-V is off by a mean of 0.31 Å³ (3.6%), which passes the limit of 6% that was set beforehand, as do its trends. It had no case like this one, so this counts as unchecked."], "vertical_ionisation_energy_eV": {"ωB97M-V": 9.12, "PBE0-D3(BJ)": 8.93, "r²SCAN-D4": 8.85, "B2GP-PLYP-D3(BJ)": 9.22}, "Hartree–Fock_orbitals_[binding_eV,kinetic_eV,electrons]": [[10.7, 43.5, 2], [10.8, 57.0, 2, "moved to the ionisation energy"], [11.5, 42.5, 2], [13.2, 38.2, 4], [13.6, 45.2, 2], [13.8, 28.5, 2], [14.6, 30.1, 6], [14.8, 27.6, 2], [16.5, 31.7, 4], [16.6, 42.1, 2], [19.6, 86.2, 2], [21.5, 253.6, 4], [21.6, 299.5, 6], [24.9, 42.7, 2], [25.2, 35.4, 4], [28.3, 43.4, 2], [35.0, 67.3, 2], [106.0, 151.2, 6], [158.3, 79.2, 2], [305.3, 436.0, 10], [557.7, 794.5, 2]], "BEB_cross_section_Å²": {"10 eV": 0.0978, "12 eV": 0.488, "15 eV": 1.77, "20 eV": 5.48, "30 eV": 11.1, "50 eV": 16.2, "70 eV": 17.5, "100 eV": 17.4, "200 eV": 14.4, "500 eV": 8.83, "1000 eV": 5.49}, "its_peak": {"eV": 81, "Å²": 17.7}, "BEB_rate_coefficient_for_Maxwellian_electrons_m³_per_s": {"kT = 2 eV": {"value": 3.2e-16, "with_the_methods'_highest_and_lowest_ionisation_energies": [3.1e-16, 3.4e-16]}, "kT = 3 eV": {"value": 2.7e-15, "with_the_methods'_highest_and_lowest_ionisation_energies": [2.7e-15, 2.9e-15]}, "kT = 5 eV": {"value": 2e-14, "with_the_methods'_highest_and_lowest_ionisation_energies": [1.9e-14, 2e-14]}, "kT = 10 eV": {"value": 1.1e-13, "with_the_methods'_highest_and_lowest_ionisation_energies": [1.1e-13, 1.1e-13]}}, "on_G₀W₀'s_levels": {"G₀W₀_levels_[binding_eV,kinetic_eV,electrons,make-up]": [[9.4, 64.1, 2, "72% O 2p"], [9.7, 55.9, 2, "56% O 2p, 33% C 2p"], [11.0, 40.5, 2, "60% C 2p"], [12.2, 38.0, 4, "59% C 2p, 27% H 1s"], [12.8, 53.9, 2, "39% C 2p, 27% O 2p"], [13.0, 30.0, 2, "56% C 2p, 41% H 1s"], [13.8, 39.1, 4, "56% C 2p, 37% H 1s"], [13.9, 35.4, 2, "55% C 2p, 31% H 1s"], [14.0, 27.6, 2, "58% C 2p, 35% H 1s"], [15.2, 33.6, 2, "65% C 2p, 23% H 1s"], [15.2, 82.4, 2, "42% C 2p"], [15.3, 42.6, 2, "60% C 2p, 24% H 1s"], [16.8, 204.0, 2, "63% Zn 3d, 20% C 2p"], [17.0, 273.5, 6, "89% Zn 3d"], [17.0, 302.9, 2, "99% Zn 3d"], [18.3, 87.2, 2, "21% O 2p"], [22.2, 36.3, 6, "49% C 2s, 35% H 1s"], [24.5, 44.9, 2, "49% C 2s"], [29.5, 66.5, 2, "59% O 2s"], [90.4, 150.5, 6, "100% Zn 3p", "DFT's"], [137.7, 78.8, 2, "99% Zn 3s", "DFT's"], [279.4, 435.5, 10, "99% C 1s", "DFT's"], [521.7, 793.9, 2, "100% O 1s", "DFT's"]], "BEB_cross_section_Å²": {"10 eV": 0.0751, "12 eV": 0.565, "15 eV": 2.33, "20 eV": 6.47, "30 eV": 12.6, "50 eV": 17.9, "70 eV": 19.3, "100 eV": 19.1, "200 eV": 15.9, "500 eV": 9.81, "1000 eV": 6.12}, "its_peak": {"eV": 80, "Å²": 19.4}, "BEB_rate_coefficient_for_Maxwellian_electrons_m³_per_s": {"kT = 2 eV": 3.8e-16, "kT = 3 eV": 3.3e-15, "kT = 5 eV": 2.3e-14, "kT = 10 eV": 1.3e-13}, "agreement": "Its first level, at 9.44 eV, is 4% above ωB97M-V's vertical ionisation energy. Its peak is 10% above that on Hartree–Fock's levels, and its rate at kT = 3 eV is 21% above theirs."}, "in_ωB97M-V": {"dipole_moment_D": 1.28, "mean_polarisability_Å³": 13.8}, "atoms_in_ωB97X-D3(BJ)_Å": "Zn 0.000 0.000 0.000; C 0.506 -0.070 -1.857; H 0.759 -1.099 -2.157; H -0.317 0.278 -2.501; H 1.383 0.567 -2.053; C -2.720 0.604 1.722; C -1.340 0.819 2.359; C -1.380 0.437 3.842; C -0.911 2.284 2.202; O -0.387 -0.029 1.738; H -2.700 0.884 0.653; H -3.007 -0.457 1.796; H -3.497 1.212 2.212; H -1.665 -0.620 3.949; H -2.101 1.056 4.399; H -0.382 0.569 4.289; H 0.097 2.427 2.621; H -1.604 2.971 2.714; H -0.886 2.567 1.135", "run_times": ["ωB97X-D3(BJ) relaxations of a neutral species, with its vibrations, and its single points in four functionals and with spin–orbit coupling, and its ions at that structure, its Hartree–Fock orbitals and its dipole in small fields, in PySCF (19 atoms): 1,141 s on 8 vCPUs (AMD EPYC).", "ωB97X-D3(BJ) single points of a neutral and its cation, with the neutral's Hartree–Fock orbitals and G0W0 levels, in PySCF (19 atoms): 99 s on 8 vCPUs (AMD EPYC)."]}